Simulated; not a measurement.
{"formula": "ZnAl2Se2S2", "space_group": "C2", "property": "Seebeck coefficient against doping and temperature", "of": {"carriers": "electrons"}, "method": {"name": "Boltzmann equation at a constant relaxation time, on HSE06's bands with spin–orbit coupling, as our own script fitted them to its levels and r²SCAN's", "program": "The DFT code and BoltzTraP2 26.3.1", "known_error": "In our only tests with gaps over 1 eV in r²SCAN, on three oxides and TiCoSb, whose gaps reach 2.2 eV, it fell short of all 14 measured coefficients, typically by a third."}, "notes": ["BoltzTraP2 interpolated the bands from 531 k-points that symmetry leaves distinct, and misses further points near the edges by about 1 meV.", "Each mass is that of one parabolic band with as many electrons and the same conductivity or Seebeck coefficient.", "The values without an axis are for grains of all orientations side by side. In so low a symmetry the axes are the conductivity's principal ones, which are found anew at each doping and temperature.", "While one sign of carrier conducts, the coefficient depends on how the relaxation time changes with energy, and not on its length. The second set of values has scattering in proportion to the density of states, which in doped crystals missed measurements by more, nearly always falling short, and sometimes had the wrong sign.", "Doping only moves the Fermi level in the static crystal's bands, which is crude at 10²¹ per cm³. Phonon drag and polarons are left out, and whether the crystal can be so doped or so heated isn't calculated.", "The remaining notes are on the crystal's structure and ground state.", "The gap in r²SCAN is typically 20 to 30% too narrow, by our tests."], "caution": "Some of these results are doubtful; see the notes after them.", "structure": {"cell": {"a": 7.628, "b": 10.602, "c": 5.439, "beta": 134.18}, "sites": [["Zn", "2a", 0, 0, 0], ["Al", "2a", 0, 0.4998, 0], ["Al", "2b", 0, 0.7402, 0.5], ["Se", "4c", 0.2345, 0.3641, 0.4903], ["S", "4c", 0.2372, 0.624, 0.9884]], "relaxed_in": "r²SCAN", "starting_structure": "a calculated one from the Materials Project"}, "values": {"net_doping_per_cm3": [1e+18, 1e+19, 1e+20, 1e+21], "seebeck_coefficient_microvolt_per_K": {"300 K": [-339, -158, -55, null], "600 K": [-443, -253, -121, null], "900 K": [-528, -335, -184, null]}, "seebeck_coefficient_with_scattering_by_density_of_states_microvolt_per_K": {"300 K": [-284, -112, -9, null], "600 K": [-374, -184, -35, null], "900 K": [-430, -236, -70, null]}, "seebeck_coefficient_by_axis_microvolt_per_K": {"best conducting": {"300 K": [-342, -161, -53, null], "600 K": [-443, -252, -110, null], "900 K": [-519, -326, -167, null]}, "second": {"300 K": [-334, -153, -55, null], "600 K": [-438, -248, -125, null], "900 K": [-529, -338, -192, null]}, "third": {"300 K": [-338, -157, -61, null], "600 K": [-447, -258, -138, null], "900 K": [-543, -352, -203, null]}}, "conductivity_over_relaxation_time_1e18_per_ohm_m_s": {"300 K": [0.094, 0.91, 7.8, null], "600 K": [0.086, 0.85, 7.6, null], "900 K": [0.08, 0.79, 7.3, null]}, "conductivity_over_relaxation_time_by_axis_1e18_per_ohm_m_s": {"best conducting": {"300 K": [0.13, 1.3, 12, null], "600 K": [0.13, 1.3, 11, null], "900 K": [0.12, 1.1, 10, null]}, "second": {"300 K": [0.081, 0.77, 6.0, null], "600 K": [0.071, 0.69, 6.0, null], "900 K": [0.065, 0.64, 5.9, null]}, "third": {"300 K": [0.066, 0.63, 5.4, null], "600 K": [0.061, 0.6, 5.6, null], "900 K": [0.059, 0.58, 5.7, null]}}, "fermi_level_above_the_conduction_band_bottom_eV": {"300 K": [-0.03, 0.04, 0.23, null], "600 K": [-0.13, 0.0, 0.2, null], "900 K": [-0.26, -0.07, 0.16, null]}, "conductivity_mass_in_electron_masses": {"300 K": [0.3, 0.31, 0.36, null], "600 K": [0.33, 0.33, 0.37, null], "900 K": [0.35, 0.36, 0.39, null]}, "seebeck_mass_in_electron_masses": {"300 K": [0.3, 0.31, 0.4, null], "600 K": [0.34, 0.35, 0.49, null], "900 K": [0.43, 0.45, 0.6, null]}, "highest_power_factor_over_relaxation_time_1e10_W_per_m_K2_s": {"300 K": 7.4, "600 K": 27, "900 K": 53}, "doping_at_that_power_factor_per_cm3": {"300 K": 8e+20, "600 K": 8e+20, "900 K": 9e+20}, "seebeck_coefficient_at_that_power_factor_microvolt_per_K": {"300 K": -39, "600 K": -73, "900 K": -100}, "with_a_coefficient_of_at_least_100_microvolt_per_K": {"highest_power_factor_over_relaxation_time_1e10_W_per_m_K2_s": {"300 K": 2.3, "600 K": 19}, "doping_at_that_power_factor_per_cm3": {"300 K": 2e+19, "600 K": 3e+20}, "seebeck_coefficient_at_that_power_factor_microvolt_per_K": {"300 K": -128, "600 K": -100}}, "gap_of_these_bands_eV": 3.49}, "ground_state": {"method": "r²SCAN", "program": "dft", "energy_above_hull_meV_per_atom": 9, "magnetic_order": "none"}, "notes_on_the_results": {"notes": ["The bands are r²SCAN's, corrected by a fit to HSE06's own levels at 62 k-points. Near the edges the fit misses a point that is left out of it by about 2 meV, on average.", "The bands have a gap of 3.49 eV, against a gap of 3.00 eV in r²SCAN with spin–orbit coupling.", "Within 0.3 eV of their bottom, the conduction bands have minima at Γ (one valley), at the zone-boundary point k = (0, 1, 0) (one valley, 0.26 eV higher) and at Γ (one valley, 0.27 eV higher). Here k is in the reciprocal axes of the conventional cell. Valleys with a barrier of under 15 meV between them count as one.", "A null Seebeck coefficient at one doping is where the Fermi level would lie over 0.5 eV beyond the gap, which wasn't calculated.", "The highest power factor is sought among the dopings of 10¹⁷ to 10²¹ per cm³ that give the coefficient the carriers' own sign, and leave the Fermi level within 0.5 eV of the gap. At 300, 600 and 900 K it is still rising at one of those limits. At 300 and 600 K its coefficient is under 100 μV/K in size, so the carriers' own conduction of heat would leave a poor thermoelectric.", "The remaining notes are on the crystal's structure and ground state.", "Learned potentials relaxed some other structures of this formula and put them higher, and DFT didn't calculate them, so one may still be lower."]}, "run_times": {"this_property": ["r²SCAN+SOC single point with band energies, 8 runs (7 atoms, 75 k-points): from 8 s (bands at 14 k-points) to 30 s (bands at 129 k-points) on 16 vCPUs (AMD EPYC), summing to 2.3 min.", "Gaussian-process model of a hybrid's correction to the bands, 3 runs: 4 s each on 4 vCPUs (AMD EPYC), summing to 12 s.", "HSE06+SOC single point with band energies, 2 runs (7 atoms, 32 k-points, light settings): 70 s (bands at 20 k-points) and 1.8 min (bands at 28 k-points) on 16 vCPUs (AMD EPYC).", "BoltzTraP2, band interpolation and Boltzmann transport (7 atoms, 16 bands, 531 irreducible k-points): 10 s on 4 vCPUs (AMD EPYC).", "BoltzTraP2, band interpolation and search for valleys (7 atoms, 16 bands, 531 irreducible k-points): 9 s on 4 vCPUs (AMD EPYC).", "Together these used 86 vCPU-minutes."]}}